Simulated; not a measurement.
{"formula": "KAsTeO6", "space_group": "P312", "property": "orbital make-up of the electronic states", "method": {"name": "r²SCAN, with Löwdin's projections of the states", "program": "our DFT code", "known_error": "In our tests on 61 crystals, our DFT code and VASP agreed within 0.05 eV on a centre and 1 point on a share nine times in ten, but another choice of orbitals often changes a share by 10 to 60% of itself, and typically moves a centre by 0.1 eV, or by 0.3 for an early metal's d and 0.7 for a metal's p."}, "notes": ["Our DFT code projects the states on free atoms' orbitals, made orthogonal by Löwdin's method, and our own script averages over energy, so counts and shares are approximate.", "A shell's centre is the mean energy of the middle 80% of its filled states, over all its element's atoms, and its marks are the means around their 10% and 90% points. Its count includes its share of the bonds, so a formally empty shell has one too.", "What a shell has below the lowest energy that is counted, as in the 2s bands of N, O and F, is left out, so its count can be short.", "Energies are from the valence-band top, and states are counted down to −12 eV, or −17 for K 3p, As 4s and Te 5s. A shell may have gaps between its marks, so its centre is a mean and needn't be a level. Weight in a distant band can pull a mark far out, and the centre too.", "The shares of the highest filled and the lowest empty state are means over any states that are degenerate with them. Those within 0.3 eV can differ, since a flatter band nearby can outweigh that state.", "The rest of the states lies in shells that aren't named, such as most elements' outer s, or in no orbital, as between the atoms. Most metals' empty p shells aren't projected on, so their neighbours' counts and shares take in part of that weight.", "These states are calculated without spin–orbit coupling, which would split Te 5p.", "The remaining notes are on the crystal's structure and ground state.", "The gap in r²SCAN is typically 20 to 30% too narrow, by our tests."], "values": {"filled_shells": {"K 3p": {"electrons_per_atom": 6.0, "centre_eV": -9.91, "lower_mark_eV": -10.0, "upper_mark_eV": -9.8}, "As 4s": {"electrons_per_atom": 0.7, "centre_eV": -8.98, "lower_mark_eV": -10.9, "upper_mark_eV": -6.9}, "As 4p": {"electrons_per_atom": 1.2, "centre_eV": -4.73, "lower_mark_eV": -6.3, "upper_mark_eV": -3.1}, "Te 5s": {"electrons_per_atom": 0.8, "centre_eV": -9.17, "lower_mark_eV": -10.9, "upper_mark_eV": -6.9}, "Te 5p": {"electrons_per_atom": 1.3, "centre_eV": -4.73, "lower_mark_eV": -6.3, "upper_mark_eV": -2.7}, "O 2p": {"electrons_per_atom": 5.0, "centre_eV": -1.87, "lower_mark_eV": -5.8, "upper_mark_eV": -0.1}}, "shares_within_0.3_eV_of_the_valence_band_top_percent": {"O 2p": 98, "the rest": 2}, "shares_within_0.3_eV_of_the_conduction_band_bottom_percent": {"O 2p": 37, "Te 5s": 21, "As 4s": 10, "the rest": 32}, "shares_of_the_highest_filled_state_percent": {"O 2p": 98, "the rest": 2}, "shares_of_the_lowest_empty_state_percent": {"O 2p": 34, "Te 5s": 19, "As 4s": 10, "the rest": 38}}, "structure": {"cell": {"a": 5.017, "c": 6.048}, "sites": [["K", "1a", 0, 0, 0], ["As", "1d", "1/3", "2/3", 0.5], ["Te", "1f", "2/3", "1/3", 0.5], ["O", "6l", 0.0132, 0.3881, 0.6758]], "relaxed_in": "r²SCAN", "starting_structure": "a calculated one from the Alexandria database"}, "ground_state": {"method": "r²SCAN", "program": "our DFT code", "energy_above_hull_meV_per_atom": 0, "magnetic_order": "none"}, "notes_on_the_results": {"notes": ["The highest energy at which K 3p holds most of the states is −9.74 eV, with no empty range between that and the next filled states."]}, "run_times": {"this_property": ["Our DFT code, r²SCAN single point with density of states (9 atoms, 144 k-points, 1,521-point k-mesh for the density of states): 18 s on 16 vCPUs (Intel Xeon)."]}}